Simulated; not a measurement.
{"formula": "Cs3U2O6(PO4)", "space_group": "C2/c", "property": "elastic stiffness", "method": {"name": "r²SCAN, from the stresses under small strains with the atoms relaxed, at 0 K", "program": "dft", "known_error": "In our tests of r²SCAN on semiconductors and insulators without moments, the bulk modulus was typically 6% from the measured one (167 crystals), and the shear modulus 4%, mostly too high (57)."}, "notes": ["The values leave out spin–orbit coupling.", "The remaining notes are on the crystal's structure and ground state.", "Where empty 5f levels set the gap, that in r²SCAN can be far narrower than a hybrid functional's, and we haven't tested it against measurement.", "With spin–orbit coupling a gap in r²SCAN is usually too narrow, so it needn't be nearer the real one than the gap without."], "caution": "Some of these results are doubtful; see the notes after them.", "values": {"bulk_modulus_GPa": null, "shear_modulus_GPa": null, "young_modulus_GPa": null, "poisson_ratio": null, "elastically_stable": null, "elastic_constants_GPa": null, "density_g_per_cm3": 5.59}, "structure": {"cell": {"a": 13.662, "b": 8.174, "c": 12.469, "beta": 114.49}, "sites": [["Cs", "4a", 0, 0, 0], ["Cs", "8f", 0.2027, 0.2117, 0.3179], ["U", "4b", 0, 0.5, 0], ["U", "4c", 0.25, 0.25, 0], ["P", "4e", 0, 0.737, 0.25], ["O", "8f", 0.0422, 0.3683, 0.676], ["O", "8f", 0.0695, 0.3331, 0.4577], ["O", "8f", 0.0936, 0.1546, 0.8334], ["O", "8f", 0.1477, 0.3606, 0.0708], ["O", "8f", 0.2427, 0.057, 0.0735]], "relaxed_in": "r²SCAN", "starting_structure": "a calculated one from the Materials Project"}, "ground_state": {"method": "r²SCAN", "program": "dft", "energy_above_hull_meV_per_atom": 0, "magnetic_order": "none"}, "notes_on_the_results": {"notes": ["A strain of about 1% moves atoms by up to 0.40 Å, too far for the stresses to be taken as linear in it, so there are no reliable elastic constants. The crystal is very soft along that motion, or unstable. Atoms of the site O1, counting that element's sites in the structure's order, move furthest, one of them roughly along [1−10], under the strain ε₂ = −1%, ε₄ = +1.5% (x along a and y in the plane of a and b).", "A linear fit to the stresses all the same gives, in GPa, C₁₁ = 84.9, C₁₂ = 23.7, C₁₃ = 27.0, C₂₂ = 55.3, C₂₃ = 19.9, C₃₃ = 57.4, C₄₄ = −7.4, C₅₅ = 22.8, C₆₆ = 19.5, C₁₅ = 4.8, C₂₅ = −7.0, C₃₅ = 8.2, C₄₆ = 10.5 (atoms relaxed under strains of about 1%, x along a and y in the plane of a and b). By those the crystal would be mechanically unstable, but such a fit can't show that it is. These numbers may be far off, and don't count as results."]}, "run_times": {"this_property": ["r²SCAN relaxation in a fixed cell for the elastic constants, 8 runs (32 atoms, 30 k-points): from 40 s (6 steps) to 71 s (8 steps) on 16 vCPUs (AMD EPYC), summing to 7.2 min."]}}